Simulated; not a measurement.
{"formula": "Cr2NiRu", "space_group": "I4/mmm", "property": "electric field gradients and quadrupole couplings", "method": {"name": "r²SCAN", "program": "our DFT code", "known_error": "In our tests on 74 crystals, none a known magnet or with a U, 83 quadrupole couplings lay typically 10% from the measured ones, but small ones can be far off, and in four salts with nearly degenerate d orbitals Fe's Mössbauer splittings were mostly 1.6 to 3 times too large."}, "notes": ["The gradients are for atoms at rest. Vzz is the tensor's principal value of largest size. A coupling is the size of eQVzz/h, for the isotope's tabulated quadrupole moment Q (Stone, IAEA, INDC(NDS)-0833, 2021).", "The gradient at Ni is less sure than the known error says. In our repeats of gradients over 0.3 × 10²¹ V/m² that passed our other checks, our DFT code's and VASP's sizes differed by over a quarter at 17 of 48 sites of Ni and 12 of 44 of Ir, against 4% of all others.", "The gradients are those of the magnetic state, whose order, uneven filling of the orbitals or slight distortion can give a site a gradient or an asymmetry that the structure's symmetry forbids. Where it makes a site's atoms differ, the largest is given. An NQR line leaves out the hyperfine field of that order, which would split it.", "The remaining notes are on the crystal's structure and ground state.", "r²SCAN puts the magnetic metals Cr, Fe and Co too low in energy beside many of their compounds, so one that has been made can seem unstable, most of all where that element is among its competing phases.", "r²SCAN can give a metal moments that are too large, or that the real one lacks, and can choose the wrong order.", "r²SCAN's large moments on Cr made several metals' volumes over 5% too large in our tests."], "caution": "Some of these results are doubtful; see the notes after them.", "structure": {"cell": {"a": 3.716, "c": 7.218}, "sites": [["Cr", "4d", 0, 0.5, 0.25], ["Ni", "2a", 0, 0, 0], ["Ru", "2b", 0, 0, 0.5]], "relaxed_in": "r²SCAN", "starting_structure": "a calculated one from the Alexandria database"}, "values": {"sites": {"Cr": {"Vzz_1e21_V_per_m2": -0.26, "asymmetry": 0.0, "Vzz_axis": "along c", "isotope": "53Cr", "quadrupole_coupling_size_MHz": 0.941, "highest_NQR_line_MHz": 0.471}, "Ni": {"Vzz_1e21_V_per_m2": 1.78, "asymmetry": 0.0, "isotope": "61Ni", "quadrupole_coupling_size_MHz": 6.98, "highest_NQR_line_MHz": 3.49}, "Ru": {"Vzz_1e21_V_per_m2": 3.67, "asymmetry": 0.0, "isotope": "101Ru", "quadrupole_coupling_size_MHz": 40.8, "highest_NQR_line_MHz": 12.2}}}, "ground_state": {"method": "r²SCAN", "program": "our DFT code", "energy_above_hull_meV_per_atom": 83, "magnetic_order": "antiferromagnetic"}, "notes_on_the_results": {"notes": ["By Löwdin's projections, Cr's d orbitals hold 5.05 electrons, and dxy + dx²−y² − (dxz + dyz)/2 − dz² is +0.06, with z along the axis of Vzz. These counts move charge from anions to cations, so they compare only between sites with like neighbours, and to about 0.03 electron. A positive imbalance makes Vzz more positive, but uneven p orbitals, which aren't counted, often outweigh it.", "At Ni and Ru, a coarser mesh of k-points may change the gradient by up to a quarter, or by 0.04 × 10²¹ V/m² where it is small."]}, "run_times": {"this_property": ["Our DFT code, r²SCAN single point with electric field gradients, 2 runs (8 atoms, spin-polarised): 23 s (1,728 k-points) and 37 s (3,872 k-points) on 16 vCPUs (Intel Xeon).", "Our DFT code, r²SCAN single point (8 atoms, 968 k-points, spin-polarised): 46 s on 4 vCPUs (Intel Xeon).", "Together these used 19 vCPU-minutes."]}}